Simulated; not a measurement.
{"formula": "RbK2CdH5", "space_group": "I4/mcm", "property": "band gap", "method": {"name": "HSE06, without phonons or spin–orbit coupling, but for the values that name the coupling", "program": "dft", "known_error": "In our tests on crystals other than halides to which it gave 4 to 6 eV, HSE06 missed 14 measured band gaps by 0.4 eV on average, nearly always too narrow, and 28 edges of absorption by as much, either way."}, "notes": ["HSE06's band edges were sought on its k-mesh, at points where the ground state's bands lie at or near their edges, and where its own levels pointed to a narrower gap. So a place that symmetry doesn't fix is usually taken from those bands, and is only rough.", "Coordinates of k are in the reciprocal axes of the conventional cell."], "structure": {"cell": {"a": 7.685, "c": 11.845}, "sites": [["Rb", "4a", 0, 0, 0.25], ["K", "8h", 0.1803, 0.6803, 0], ["Cd", "4b", 0, 0.5, 0.25], ["H", "4c", 0, 0, 0], ["H", "16l", 0.1323, 0.6323, 0.3452]], "relaxed_in": "r²SCAN", "starting_structure": "a calculated one from the Alexandria database"}, "values": {"band_gap_eV": 4.32, "gap_type": "indirect", "valence_top_at": "Γ", "conduction_bottom_at": "near k = (0.33, 0, 0)", "least_direct_gap_eV": 4.38, "least_direct_gap_at": "near k = (0.29, 0, 0)", "band_gap_with_spin_orbit_eV": 4.32}, "ground_state": {"method": "r²SCAN", "program": "dft", "energy_above_hull_meV_per_atom": 0, "band_gap_eV": 3.72, "magnetic_order": "none"}, "notes_on_the_results": {"notes": ["At their nearest, the two edges' k-points lie 0.27 Å⁻¹ apart.", "Spin–orbit coupling doesn't change the gap in r²SCAN on this structure, and so is taken not to change HSE06's."]}, "run_times": {"this_property": ["HSE06 single point with band energies (18 atoms, 16 k-points, bands at 4 k-points): 22 s on 16 vCPUs (Intel Xeon).", "r²SCAN+SOC single point with band energies (18 atoms, 3×3×3 k-mesh, with a search for the band edges over many further k-points): 19 s on 16 vCPUs (Intel Xeon).", "Together these used 11 vCPU-minutes.", "Of these, the runs added for a study of the band edges with spin–orbit coupling (methods run: r²SCAN+SOC) used 5.1 vCPU-minutes.", "A calculation may also rest on runs that weren't added for it."]}}